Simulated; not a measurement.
{"material": "HfO2 with Si on 6.25% of the cation sites, as a (001) film at 0% biaxial strain", "series": ["Fluorite oxides with 2 Si on cation sites, in a cell of 32 formula units, as a (001) film at 0% strain: the host changes", "HfO2 with 2 X on cation sites, in a cell of 32 formula units, as a (001) film at 0% strain: the element X changes", "HfO2 with n Si on cation sites, in a cell of 32 formula units, as a (001) film at 0% strain: the number n changes", "HfO2 with 2 Si on cation sites, in a cell of 32 formula units, as a (001) film: the strain changes"], "method": "Plane-wave PAW DFT in our DFT code, with static nuclei, in a neutral periodic cell of 32 formula units, Hf30Si2O64. Structures were searched with the learned potential PET-MAD, which also proposed the steps, and relaxed on r²SCAN+rVV10's forces at the k-point (¼, ¼, ¼). Values in r²SCAN, PBEsol and LDA are each relaxed again in that functional, on its own lattice, and HSE06's are single points on the r²SCAN+rVV10 structures. Energies, gaps and charges are taken on four k-points that include Γ, after a search for lower electronic states, which also tries spin in the main method, and in the others if the gap is narrow. A gap is between the last filled and the first empty level there, a defect's included. The smooth cutoff is centred at 570 eV, or 510 eV in HSE06. The film is a bulk cell with no surfaces, whose plane is held at this strain from the same composition's stress-free polar phase (positive is tensile). It can stretch and shear out of that plane. The polar phase's long axis is a, its polar and spacer layers alternate along b, and its polar axis is c. Space groups are those of the pure oxides. The starting state was tested for a plateau by relaxing its atoms further, towards 0.001 eV/Å, and then its cell if they moved, and any fall of over 0.5 meV per formula unit was kept. The reversed states and any minimum on a route weren't tested so. The cations are in one fixed quasi-random arrangement. Coordinations are Hoppe's effective ones, with their weighted bond lengths. The dopants' and vacancies' sites aren't searched again in the reversed state, so it can differ in energy. Uniform reversal is a climbing elastic band on which the rows of anions along c are held in step, as is the ions' net shift along a and b. The atoms are otherwise free. A barrier is its top over the starting state. That top wasn't tested for a second unstable direction, so a lower way may lie beside it. The polarisation is half the charge that a reversal moves along c, by Berry phases. Those phases, and the images' and the reversed state's energies, are at (¼, ¼, ¼). The steepest slope is the field along c at which the band's own path would run downhill throughout. Nothing is relaxed in a field, so it only estimates the intrinsic coercive field. Real films switch by nuclei and moving walls, at lower fields. The free path holds no atoms, and its barrier depends on the cell's size. It was searched with PET-MAD, on which its way between the saddles rests. The other methods have only the saddle that is highest in the main one.", "known_errors": ["The checks against measurements give mean differences, for r²SCAN+rVV10 unless another method is named. Our marks were set beforehand. A value's is in brackets, and changes between compositions or stresses have to be within 50% of their size, with 80% going the right way.", "The polarisation by the tetragonal route, against spontaneous ones inferred from Y-doped HfO2 films: 12% off on 3 values (mark 20%). This met our marks.", "That polarisation, against √3 times the remanent one of (111) HfO2 films with Ce, Y or Zr: 2.1 times as large on 5 values (mark 20%); the changes are 46% off; 2 of 2 go the right way. This missed our marks. A remanent value counts only the part of a film that is polar and switches.", "The steepest slope of a uniform reversal's energy against its polarisation, on the route where it's least, against the coercive fields along c of (111) HfO2 films with Ce, Y or Zr: 7.7 times as large on 5 values (mark 50%). This missed our marks. Films switch by nuclei and moving walls.", "Barriers have no measured values. Other dopants weren't checked, nor the effects of vacancies or strain.", "VASP's r²SCAN+rVV10 differs by 4% on 22 barriers (of 74 meV per formula unit on average).", "In undoped crystals, on 24 barriers (of 106 meV per formula unit on average), the differences from the RPA are 5% for r²SCAN+rVV10, 7% for r²SCAN, 5% for PBEsol, 9% for LDA and 12% for HSE06.", "The free path is searched twice, the second time harder, and the lower sound one is kept. ", "Our DFT code warns that the Berry phases' mesh is coarse, but 2×2×4 k-points changed 15 polarisations by 0.3% at most.", "Another quasi-random arrangement of the dopants changed 48 uniform barriers by 11% on average, and 37 meV per formula unit at most."], "doubts": ["Some of these results are doubtful; see the notes after them."], "starting_state": {"r²SCAN+rVV10": {"a_b_c_A": [5.27, 4.988, 5.017], "angles_deg": [90.7, 89.8, 90.0], "volume_per_cation_site_A3": 32.96, "by_element": {"Si": {"coordination": 5.3, "bond_A": 1.803, "bader_charge_e": 3.3}, "Hf": {"coordination": 6.4, "bond_A": 2.116, "bader_charge_e": 2.73}, "O": {"coordination": 3.1, "bond_A": 2.08, "bader_charge_e": -1.38}}, "mean_anion_shifts_from_fluorite_A": {"tetragonal_along_a": 0.395, "polar_along_c": 0.22, "antipolar_along_c": 0.27}, "mean_stress_in_the_plane_GPa": 0.1}, "gap_eV": {"r²SCAN+rVV10": 4.93, "HSE06": 6.1}}, "uniform_reversal": {"by the tetragonal structure": {"motion": "The threefold oxygens go back through their fluorite sites, and the same layers end polar.", "barrier_meV_per_formula_unit": {"r²SCAN+rVV10": 32.8, "r²SCAN": 28.8, "PBEsol": 38.7, "LDA": 43.9, "HSE06": 30.4}, "polarisation_uC_per_cm2": {"r²SCAN+rVV10": 41.6, "r²SCAN": 38.5, "PBEsol": 42.5, "LDA": 46.1}, "steepest_slope_as_a_field_there_and_back_MV_per_cm": {"r²SCAN+rVV10": [11.3, 13.6], "r²SCAN": [10.3, 14.9], "PBEsol": [12.7, 13.8], "LDA": [13.5, 13.7]}, "reversed_state's_energy_meV_per_formula_unit": {"r²SCAN+rVV10": 16.3, "r²SCAN": 15.3, "PBEsol": 16.1, "LDA": 16.4}, "r²SCAN+rVV10": {"tetragonal_minimum": "a distorted one, in which only 43% of the Hf and Zr that could have eight bonds keep them", "note": "A structure on the way lies below both polar states, so they're only metastable against it.", "anions'_mean_travel_against_the_cations_A": 0.447, "effective_charge_of_an_anion_over_that_travel_e": -1.91, "images": {"charge_switched_uC_per_cm2": [0.0, 4.1, 9.8, 16.7, 24.2, 32.7, 37.4, 44.8, 53.7, 61.9, 69.8, 77.2, 83.1], "energy_meV_per_formula_unit": [0.0, 4.9, 16.9, 20.1, 14.0, -3.5, -14.6, -4.9, 14.0, 28.1, 33.2, 25.1, 16.3], "largest_force_left_eV_per_A": 0.07}}, "top": {"r²SCAN+rVV10": {"a_b_c_A": [5.27, 4.988, 5.034], "angles_deg": [90.1, 89.0, 90.0], "volume_per_cation_site_A3": 33.07, "by_element": {"Si": {"coordination": 4.0, "bond_A": 1.701, "bader_charge_e": 3.29}, "Hf": {"coordination": 6.2, "bond_A": 2.106, "bader_charge_e": 2.73}, "O": {"coordination": 2.9, "bond_A": 2.055, "bader_charge_e": -1.38}}, "mean_anion_shifts_from_fluorite_A": {"tetragonal_along_a": 0.377, "polar_along_c": -0.154, "antipolar_along_c": -0.164}, "mean_stress_in_the_plane_GPa": -1.8}, "gap_eV": {"r²SCAN+rVV10": 4.87, "HSE06": 6.05}}}, "with the layers changing roles": {"motion": "The spacer layers turn polar as the polar ones turn into spacers. Halfway is the Pbcn structure, or the tetragonal one where the antipolar shift vanishes.", "barrier_meV_per_formula_unit": {"r²SCAN+rVV10": 25.0, "HSE06": 14.6}, "HSE06_along_the_band": {"about": "The r²SCAN+rVV10 top is image 7, where the start is 0. HSE06 was run on each inner image whose r²SCAN+rVV10 energy over the start is positive and exceeds 80% of HSE06's at that top, and its highest counts as its top. Its own path wasn't relaxed.", "energy_by_image_meV_per_formula_unit": {"3": 9.0, "4": 12.5, "7": 14.6, "8": 12.5}}, "polarisation_uC_per_cm2": {"r²SCAN+rVV10": 39.7}, "steepest_slope_as_a_field_there_and_back_MV_per_cm": {"r²SCAN+rVV10": [12.1, 11.9]}, "reversed_state's_energy_meV_per_formula_unit": {"r²SCAN+rVV10": 0.0}, "antipolar_shift_near_halfway_A": {"r²SCAN+rVV10": 0.23}, "r²SCAN+rVV10": {"anions'_mean_travel_against_the_cations_A": 0.428, "effective_charge_of_an_anion_over_that_travel_e": -1.91, "images": {"charge_switched_uC_per_cm2": [0.0, 4.3, 10.4, 17.2, 25.3, 35.3, 46.4, 56.2, 61.7, 65.9, 71.0, 75.9, 79.5], "energy_meV_per_formula_unit": [0.0, 4.0, 10.4, 15.6, 22.5, 8.2, 8.3, 25.1, 20.6, 10.7, 2.3, 1.2, 0.0], "largest_force_left_eV_per_A": 0.07}}, "top": {"r²SCAN+rVV10": {"a_b_c_A": [5.27, 4.988, 5.077], "angles_deg": [90.9, 84.7, 90.0], "volume_per_cation_site_A3": 33.22, "by_element": {"Si": {"coordination": 5.0, "bond_A": 1.787, "bader_charge_e": 3.3}, "Hf": {"coordination": 6.2, "bond_A": 2.101, "bader_charge_e": 2.73}, "O": {"coordination": 3.0, "bond_A": 2.068, "bader_charge_e": -1.38}}, "mean_anion_shifts_from_fluorite_A": {"tetragonal_along_a": 0.403, "polar_along_c": -0.084, "antipolar_along_c": 0.244}, "mean_stress_in_the_plane_GPa": -3.6}, "gap_eV": {"r²SCAN+rVV10": 5.04, "HSE06": 6.23}}}, "across the cation planes": {"motion": "The threefold oxygens go on through a plane of cations, by the Pbcm structure. That moves charge the opposite way to the other two routes.", "barrier_meV_per_formula_unit": {"r²SCAN+rVV10": 199.0, "r²SCAN": 209.4, "PBEsol": 200.1, "LDA": 186.7, "HSE06": 220.7}, "polarisation_uC_per_cm2": {"r²SCAN+rVV10": 81.2, "r²SCAN": 83.5, "PBEsol": 80.5, "LDA": 79.4}, "steepest_slope_as_a_field_there_and_back_MV_per_cm": {"r²SCAN+rVV10": [20.1, 20.2], "r²SCAN": [20.0, 20.0], "PBEsol": [20.8, 20.8], "LDA": [20.7, 21.3]}, "reversed_state's_energy_meV_per_formula_unit": {"r²SCAN+rVV10": 0.2, "r²SCAN": 0.2, "PBEsol": 0.3, "LDA": 0.4}, "r²SCAN+rVV10": {"anions'_mean_travel_against_the_cations_A": 0.815, "effective_charge_of_an_anion_over_that_travel_e": -2.05, "images": {"charge_switched_uC_per_cm2": [0.0, 9.1, 22.7, 39.3, 59.1, 81.1, 103.4, 123.2, 139.6, 153.0, 162.4], "energy_meV_per_formula_unit": [0.0, 13.1, 66.0, 125.8, 178.7, 199.1, 178.4, 126.1, 66.5, 14.1, 0.2], "largest_force_left_eV_per_A": 0.04}}, "top": {"r²SCAN+rVV10": {"a_b_c_A": [5.27, 4.988, 4.962], "angles_deg": [90.1, 89.8, 90.0], "volume_per_cation_site_A3": 32.61, "by_element": {"Si": {"coordination": 4.0, "bond_A": 1.674, "bader_charge_e": 3.28}, "Hf": {"coordination": 6.2, "bond_A": 2.12, "bader_charge_e": 2.72}, "O": {"coordination": 2.9, "bond_A": 2.055, "bader_charge_e": -1.38}}, "mean_anion_shifts_from_fluorite_A": {"tetragonal_along_a": 0.373, "polar_along_c": 0.62, "antipolar_along_c": 0.62}, "mean_stress_in_the_plane_GPa": 2.6}, "gap_eV": {"r²SCAN+rVV10": 4.65, "HSE06": 5.68}}}}, "easiest_uniform_route": {"r²SCAN+rVV10": "with the layers changing roles", "HSE06": "with the layers changing roles"}, "lowest_free_path_found": {"search": "PET-MAD relaxed 14 paths, towards 3 reversed states. The one that was kept, by its r²SCAN+rVV10 top, began as the route with the layers changing roles, taken as a moving front. It has 2 high summits in PET-MAD, of which r²SCAN+rVV10 refined 2.", "barrier_meV_per_formula_unit": {"r²SCAN+rVV10": 16.6, "r²SCAN": 6.9, "PBEsol": 11.1, "LDA": 20.6, "HSE06": 6.8}, "PET-MAD": {"deepest_well_on_the_way_under_both_polar_states_meV_per_formula_unit": 28}, "r²SCAN+rVV10": {"barrier_eV_per_cell": 0.53, "barrier_over_the_lowest_uniform_one": 0.66, "rows_of_oxygen_at_the_top": {"under a fifth of the way": 4, "on their way": 12, "over four fifths of the way": 0}}, "top": {"r²SCAN+rVV10": {"a_b_c_A": [5.27, 4.988, 5.078], "angles_deg": [91.0, 84.4, 90.0], "volume_per_cation_site_A3": 33.2, "by_element": {"Si": {"coordination": 5.1, "bond_A": 1.782, "bader_charge_e": 3.3}, "Hf": {"coordination": 6.3, "bond_A": 2.102, "bader_charge_e": 2.73}, "O": {"coordination": 3.0, "bond_A": 2.068, "bader_charge_e": -1.38}}, "mean_anion_shifts_from_fluorite_A": {"tetragonal_along_a": 0.403, "polar_along_c": 0.08, "antipolar_along_c": 0.236}, "mean_stress_in_the_plane_GPa": -3.5}, "gap_eV": {"r²SCAN+rVV10": 4.98, "HSE06": 6.16}}}, "changes": {"from": "HfO2 with Si on 6.25% of the cation sites, stress-free", "the barrier to uniform reversal by the tetragonal structure, in meV per formula unit": {"r²SCAN+rVV10": -0.2, "r²SCAN": -2.0, "PBEsol": 2.1, "LDA": 4.0, "HSE06": 1.9, "methods_agree_on_the_sign": "too close to tell"}, "the barrier to uniform reversal with the layers changing roles, in meV per formula unit": {"r²SCAN+rVV10": -13.2, "HSE06": 4.3, "methods_agree_on_the_sign": "no among these, but there is no value in r²SCAN, PBEsol and LDA"}, "the barrier to uniform reversal across the cation planes, in meV per formula unit": {"r²SCAN+rVV10": 7.7, "r²SCAN": 8.4, "PBEsol": 8.1, "LDA": 14.3, "HSE06": 5.2, "methods_agree_on_the_sign": "yes"}, "the barrier on the lowest free path found, in meV per formula unit": {"r²SCAN+rVV10": 4.7, "r²SCAN": -7.3, "PBEsol": -6.0, "LDA": 8.1, "methods_agree_on_the_sign": "no", "note": "The other case's record lists a doubt on this. The two paths lead to different reversed states, by different routes, which the methods can rank differently."}, "the polarisation that reverses by the tetragonal structure, in μC/cm²": {"r²SCAN+rVV10": -1.0, "r²SCAN": -0.8, "PBEsol": -1.1, "LDA": -1.0, "methods_agree_on_the_sign": "yes"}, "the polarisation that reverses across the cation planes, in μC/cm²": {"r²SCAN+rVV10": 0.2, "r²SCAN": 0.3, "PBEsol": 0.3, "LDA": 0.4, "methods_agree_on_the_sign": "too close to tell"}}, "r²SCAN+rVV10_structure_at_the_top_with_the_layers_changing_roles": {"cell_A": [[10.54, 0.0, 0.0], [0.0, 9.975, 0.0], [0.931, -0.16, 10.11]], "fractional_positions": {"Si": "0.0409 0.9928 0.0010; 0.2216 0.5209 0.2735", "Hf": "0.0147 0.9844 0.5354; 0.9827 0.2142 0.2417; 0.9847 0.2482 0.7664; 0.0170 0.4823 0.0361; 0.0166 0.4858 0.5158; 0.9797 0.7536 0.2725; 0.9892 0.7401 0.7681; 0.2202 0.9995 0.2677; 0.2414 0.0203 0.7585; 0.2623 0.2757 0.0417; 0.2689 0.2706 0.5199; 0.2265 0.5049 0.7693; 0.2655 0.7623 0.0256; 0.2617 0.7580 0.5249; 0.5122 0.9900 0.0200; 0.5095 0.9830 0.5318; 0.4872 0.2361 0.2618; 0.4766 0.2557 0.7752; 0.5124 0.4968 0.0369; 0.5260 0.4841 0.5237; 0.4816 0.7460 0.2684; 0.4851 0.7327 0.7568; 0.7207 0.9939 0.2706; 0.7325 0.0192 0.7548; 0.7587 0.2593 0.0230; 0.7738 0.2625 0.5178; 0.7418 0.5156 0.2554; 0.7353 0.5047 0.7712; 0.7688 0.7727 0.0245; 0.7654 0.7634 0.5343", "O": "0.1511 0.1095 0.1106; 0.0627 0.0946 0.3661; 0.1567 0.1158 0.6097; 0.0638 0.0966 0.8616; 0.1054 0.3609 0.1631; 0.1946 0.4106 0.4047; 0.1109 0.3671 0.6473; 0.1539 0.3690 0.9054; 0.1786 0.5992 0.1263; 0.0743 0.5935 0.3476; 0.1493 0.6167 0.6256; 0.0760 0.6126 0.8833; 0.0915 0.8731 0.1478; 0.1441 0.8590 0.4055; 0.1152 0.8698 0.6652; 0.1786 0.9099 0.9259; 0.4090 0.1557 0.1045; 0.3108 0.1485 0.3549; 0.4000 0.1341 0.6283; 0.3162 0.1566 0.8725; 0.3420 0.4146 0.1813; 0.4364 0.3470 0.4240; 0.3605 0.3876 0.6623; 0.4031 0.3847 0.9210; 0.4211 0.6628 0.1028; 0.3110 0.6377 0.3484; 0.4064 0.6366 0.6015; 0.3203 0.6474 0.8592; 0.3522 0.8971 0.1475; 0.3945 0.8769 0.4038; 0.3596 0.8790 0.6532; 0.4237 0.8679 0.9005; 0.6522 0.1174 0.1266; 0.5592 0.0949 0.3691; 0.6589 0.1074 0.5996; 0.5703 0.1126 0.8627; 0.6062 0.3722 0.1609; 0.6854 0.3919 0.4098; 0.6135 0.3619 0.6567; 0.6554 0.3755 0.9104; 0.6645 0.6154 0.1084; 0.5688 0.5985 0.3560; 0.6534 0.6145 0.6254; 0.5715 0.6038 0.8673; 0.5997 0.8696 0.1510; 0.6446 0.8584 0.4083; 0.6108 0.8683 0.6606; 0.6798 0.8981 0.9115; 0.9227 0.0968 0.0847; 0.8136 0.1457 0.3442; 0.9041 0.1356 0.6152; 0.8184 0.1585 0.8542; 0.8587 0.3632 0.1568; 0.9399 0.3439 0.4085; 0.8624 0.3856 0.6530; 0.9071 0.3830 0.9073; 0.9064 0.6224 0.1329; 0.8257 0.6379 0.3803; 0.9087 0.6385 0.6161; 0.8252 0.6519 0.8645; 0.8390 0.8580 0.1798; 0.8974 0.8820 0.4156; 0.8646 0.8824 0.6667; 0.9435 0.8728 0.9319"}}, "notes_on_the_results": {"doubts": ["In r²SCAN, the reversed state of the route with the layers changing roles distorted past our own limits for counting it as that phase, or changed its variant. It ended 0.34 Å rms from the pure polar phase, with 7 atoms over 0.7 Å from its sites, and 37% of the way to the monoclinic phase.", "In PBEsol, the reversed state of the route with the layers changing roles distorted past our own limits for counting it as that phase, or changed its variant. It ended 0.36 Å rms from the pure polar phase, with 7 atoms over 0.7 Å from its sites, and 38% of the way to the monoclinic phase.", "In LDA, the reversed state of the route with the layers changing roles distorted past our own limits for counting it as that phase, or changed its variant. It ended 0.26 Å rms from the pure polar phase, with 3 atoms over 0.7 Å from its sites, and 21% of the way to the monoclinic phase.", "In PET-MAD the free path passes through a structure 28 meV per formula unit below both polar states. The barrier that is given counts from the start, and the climb out of that structure is larger.", "On the free path HSE06 has only a point at the r²SCAN+rVV10 top, and is much lower there. Its own top may lie elsewhere on that path and be higher."]}, "run_times": ["tighter r²SCAN+rVV10 relaxations of the phases in our DFT code, 7 runs (96 atoms): 57 to 196 s each on 8 vCPUs (AMD EPYC, Intel Xeon).", "one route's r²SCAN+rVV10 relaxations and elastic bands in our DFT code, with starts and steps from PET-MAD, 4 runs (96 atoms): 1,790 to 3,131 s each on 8 vCPUs (AMD EPYC, Intel Xeon).", "a search for paths with PET-MAD, and its r²SCAN+rVV10 saddles in our DFT code, 2 runs (96 atoms): 925 to 1,374 s each on 16 vCPUs (AMD EPYC, Intel Xeon).", "r²SCAN+rVV10 single points in our DFT code, with a search for lower electronic states and Bader charges (96 atoms): 3,556 s on 8 vCPUs (Intel Xeon).", "the phases, bands and saddle relaxed again in r²SCAN, in our DFT code, with steps from PET-MAD (96 atoms): 1,849 s on 8 vCPUs (AMD EPYC).", "tighter r²SCAN relaxations of the phases in our DFT code (96 atoms): 701 s on 8 vCPUs (Intel Xeon).", "r²SCAN single points in our DFT code, with a search for lower electronic states (96 atoms): 865 s on 8 vCPUs (AMD EPYC).", "the phases, bands and saddle relaxed again in PBEsol, in our DFT code, with steps from PET-MAD (96 atoms): 1,440 s on 8 vCPUs (AMD EPYC).", "tighter PBEsol relaxations of the phases in our DFT code (96 atoms): 301 s on 8 vCPUs (Intel Xeon).", "PBEsol single points in our DFT code, with a search for lower electronic states (96 atoms): 269 s on 8 vCPUs (AMD EPYC).", "the phases, bands and saddle relaxed again in LDA, in our DFT code, with steps from PET-MAD (96 atoms): 3,492 s on 8 vCPUs (Intel Xeon).", "tighter LDA relaxations of the phases in our DFT code (96 atoms): 191 s on 8 vCPUs (AMD EPYC).", "LDA single points in our DFT code, with a search for lower electronic states (96 atoms): 274 s on 8 vCPUs (Intel Xeon).", "HSE06 single points in our DFT code, with a search for lower electronic states (96 atoms): 3,215 s on 16 vCPUs (AMD EPYC).", "r²SCAN+rVV10 single points in our DFT code, with a search for lower electronic states and Berry phases (96 atoms): 2,593 s on 8 vCPUs (AMD EPYC).", "r²SCAN single points in our DFT code, with a search for lower electronic states and Berry phases (96 atoms): 1,287 s on 8 vCPUs (AMD EPYC).", "PBEsol single points in our DFT code, with a search for lower electronic states and Berry phases (96 atoms): 548 s on 8 vCPUs (Intel Xeon).", "LDA single points in our DFT code, with a search for lower electronic states and Berry phases (96 atoms): 480 s on 8 vCPUs (Intel Xeon).", "HSE06 single points in our DFT code, with a search for lower electronic states (96 atoms): 36 s on one H100."]}